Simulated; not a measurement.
{"formula": "CaY2Co4Ga2", "space_group": "C2/m", "property": "magnetic ground state among collinear orders", "method": {"name": "r²SCAN", "program": "dft", "known_error": "On metals of V to Ni other than oxides and halides in our tests, it told rightly whether a magnet has a net moment or is an antiferromagnet in 82 of 96, made strong magnets' net moments 14% too large on average, and gave moments to 13 of 22 that have no magnetic order. Its competing phases and elements may have used any of our builds. Put on one zero, their energies agreed within 0.13 meV per atom in nine of ten, but about one magnetic run in fifty ended in another state."}, "notes": ["The moments are spins alone, and a site's is that within a sphere whose radius is about 0.4 of its atom's shortest bond.", "A label such as Co1 counts that element's sites, in the structure's order.", "The polarisation is averaged over about 0.1 eV.", "Moments that are too large can reverse the polarisation's sign, as they do in iron.", "r²SCAN puts the magnetic metals Cr, Fe and Co too low in energy beside many of their compounds, so one that has been made can seem unstable, most of all where that element is among its competing phases.", "In our tests r²SCAN made most magnetic metals' net moments too large, a few by over half. A weak moment can be several times too large, and even a large one may not be real."], "caution": "Some of these results are doubtful; see the notes after them.", "values": {"magnetic_order": "ferromagnetic", "kind_of_order_is_decided_in_this_method": true, "net_moment_μB_per_formula_unit": 5.21, "magnetisation_T": 0.36, "site_moments_μB": {"Ca": -0.06, "Y": -0.12, "Co1": 1.52, "Co2": 1.68}, "spin_polarisation_at_fermi_level_percent": 47, "list_of_orders": [{"order": "parallel spins", "energy_meV_per_magnetic_atom": 0}, {"order": "spins opposed in none of the Co1–Co1 pairs at 2.34 Å, none of the Co2–Co2 pairs at 2.44 Å, half of the Co1–Co1 pairs at 4.76 Å and half of the Co2–Co2 pairs at 5.08 Å", "energy_meV_per_magnetic_atom": 17.8}, {"order": "spins opposed in none of the Co1–Co1 pairs at 2.34 Å, none of the Co2–Co2 pairs at 2.44 Å, all of the Co1–Co1 pairs at 4.76 Å and all of the Co2–Co2 pairs at 5.08 Å", "energy_meV_per_magnetic_atom": 35}, {"order": "spins opposed in all of the Co1–Co1 pairs at 2.34 Å, none of the Co2–Co2 pairs at 2.44 Å, none of the Co1–Co1 pairs at 4.76 Å and all of the Co2–Co2 pairs at 5.08 Å", "energy_meV_per_magnetic_atom": 125}]}, "structure": {"cell": {"a": 10.225, "b": 4.177, "c": 8.063, "beta": 104.61}, "sites": [["Ca", "2a", 0, 0, 0], ["Y", "4i", 0.381, 0, 0.6204], ["Co", "4i", 0.0884, 0, 0.6248], ["Co", "4i", 0.2434, 0, 0.9201], ["Ga", "4i", 0.3115, 0, 0.2335]], "relaxed_in": "r²SCAN", "starting_structure": "a calculated one from the Open Quantum Materials Database"}, "ground_state": {"method": "r²SCAN", "program": "dft", "energy_above_hull_meV_per_atom": 82}, "notes_on_the_results": {"notes": ["By their coarse meshes of k-points, the list's energies can be several meV off.", "This is the lowest state found from 26 collinear starts. The list's distances and energies, per Co, are from rougher runs with fewer k-points, on the structure relaxed from parallel spins. With the two compared states relaxed and with the full k-points, the best other state of short period (spins opposed in none of the Co1–Co1 pairs at 2.34 Å, none of Co2–Co2 at 2.44 Å, all of Co1–Co1 at 4.76 Å and all of Co2–Co2 at 5.08 Å) lies 31 meV per Co higher. An order that turns over less often, as with two layers up and two down, or unevenly, as with one spin in four, lies closer to parallel spins, at +15.7 meV per Co with the full k-points, but isn't counted as the best other state. The list leaves out further states, from +84 up."]}}